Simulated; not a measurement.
{"formula": "Tl2InTaCl8", "space_group": "P2/m", "property": "refractive index and optical absorption", "method": {"name": "r²SCAN+rVV10 by independent particles, moved to HSE06's gap, without excitons, local fields, phonons or spin–orbit coupling", "program": "dft", "known_error": "In our tests on 54 crystals with direct gaps over 1.2 eV, it missed the refractive index measured below the gap by 3% on average, while Abbe numbers were about a quarter too high, and absorption near the edge was often only half the measured."}, "notes": ["If p, d or f levels of Tl form a band edge, spin–orbit coupling mixes them, which can brighten a weak or forbidden transition, though not one that parity forbids, and can shrink the spread between polarisations.", "The onsets share the error of HSE06's gap. We have no test on such crystals, and in our tests on other compounds of early transition metals HSE06 was usually wider than the measured gap, mostly an edge of absorption, by 0.4 to 1.0 eV.", "In our tests on five halides of Tl or Pb, HSE06's gap with the coupling was 0.4 to 1.0 eV narrower than the measured one.", "Coordinates of k are in the reciprocal axes of the conventional cell."], "caution": "Some of these results are doubtful; see the notes after them.", "values": {"refractive_index_at_long_wavelengths": 2.26, "electronic_permittivity": 5.18, "refractive_index_at_589_nm": 1.71, "refractive_index_at_589_nm_by_polarisation": {"along b": 0.84, "at 17° from a": 2.07, "at 13° from c": 2.2}, "birefringence_at_long_wavelengths": 0.7, "birefringence_at_589_nm": 1.363, "abbe_number": null, "onset_of_direct_absorption_at_1_per_μm_eV": 1.36, "onset_above_band_gap_eV": 0.01, "onset_of_direct_absorption_at_10_per_μm_eV": 1.49, "direct_absorption_at_589_nm_per_μm": 9.4, "efficiency_of_an_ideal_solar_cell_0.5_μm_thick_by_direct_absorption_percent": 32.7}, "structure": {"cell": {"a": 5.784, "b": 8.556, "c": 7.647, "beta": 85.68}, "sites": [["Tl", "2i", 0, 0.2481, 0], ["In", "1g", 0.5, 0, 0.5], ["Ta", "1h", 0.5, 0.5, 0.5], ["Cl", "2m", 0.2036, 0, 0.1986], ["Cl", "2n", 0.3271, 0.5, 0.2312], ["Cl", "4o", 0.2427, 0.302, 0.6082]], "relaxed_in": "r²SCAN+rVV10", "starting_structure": "a calculated one from the Alexandria database"}, "ground_state": {"method": "r²SCAN+rVV10", "program": "dft", "energy_above_hull_meV_per_atom": 111, "magnetic_order": "none"}, "notes_on_the_results": {"notes": ["Every transition is moved up by 0.44 eV, which makes the least direct gap 1.35 eV, as in HSE06. That is also its band gap.", "The transition across r²SCAN+rVV10's least direct gap, at the zone-boundary point k = (0.5, 0.5, 0), is weak: its Kane energy 2|p|²/m is 0.86 eV, as a mean over polarisations. The first transition at that point whose mean Kane energy is 1 eV or more lies 2.74 eV higher.", "Some polarisation reaches 1 per μm at 1.35 eV, and at 2.61 eV all of them do, a spread of 1.26 eV. The first polarisation lies along b and the last at 23° from a, 90° apart.", "Up to 8 eV, the mean ε₂, smoothed by 0.1 eV, has 5 peaks, of which the lowest in energy and the most prominent are 6.5 at 1.6 eV, 1.4 at 3.5 eV, 4.3 at 4.5 eV and 4.1 at 7.3 eV.", "Light of 589 nm lies above the direct gap, so the index there is the real part of a complex one, which we haven't tested and which can change fast with the wavelength. The mean index rises by 0.2231 from 656 to 486 nm, for an Abbe number of 3.2, which doesn't count, since the crystal absorbs at or near those wavelengths.", "The mean indices, the absorption, its onsets and the efficiency are from n and k averaged over the three principal polarisations, whose permittivities are the eigenvalues of the complex tensor. The electronic permittivity is the mean of those eigenvalues in the static limit, and so needn't be the mean index squared. At 589 nm the three polarisations have indices of 0.84, 2.07 and 2.20, and coefficients 4πk/λ of 24, 0.76 and 3.1 per μm. The onsets that are given for single polarisations are for linear ones, which needn't be these. Where the polarisations differ much, a real film or powder can be far from their mean, depending on its grains' size and orientation. Strong transitions at lower photon energies push at least one polarisation's ε₁ near or below zero there. Local fields and those transitions' lifetimes would move and weaken that resonance, so the values at this wavelength are only rough.", "Sunlight (AM1.5G) offers 34.6 mA/cm² above the band gap of 1.35 eV, of which a film 500 nm thick on a mirror, with no reflection at its front, absorbs 33.7. With only the radiative loss of a perfect absorber with that gap, a film's efficiency would be 32.7%.", "The remaining notes are on the crystal's structure and ground state.", "The crystal's strongest bonds, judged by their lengths, formed layers before its relaxation, and now form a three-dimensional network.", "At its size, the gap in r²SCAN+rVV10 is typically 20 to 40% too narrow, by our tests, and can be under half the real one."]}, "run_times": {"this_property": ["HSE06 single point with band energies (12 atoms, 40 k-points, bands at 4 k-points): 39 s on 16 vCPUs (Intel Xeon).", "HSE06 single point (12 atoms, 40 k-points): 23 s on 16 vCPUs (Intel Xeon).", "r²SCAN+rVV10 single point with independent-particle optics (12 atoms, 90 k-points, 45-point k-mesh for the optics, 125 bands, k·p interpolation between the k-points): 45 s on 16 vCPUs (Intel Xeon).", "r²SCAN+rVV10 single point with independent-particle optics (12 atoms, 90 k-points, 1 k-point for the optics, 25 empty bands): 14 s on 16 vCPUs (Intel Xeon).", "Together these used 32 vCPU-minutes."]}}